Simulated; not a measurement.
{"formula": "Y5Pd2In", "space_group": "I4/mcm", "property": "magnetic ground state among collinear orders", "method": {"name": "r²SCAN", "program": "dft", "known_error": "On metals with no moment on V to Ni or in an f shell in our tests, it told rightly whether a magnet has a net moment or is an antiferromagnet in 4 of 7, gave moments to 7 of 18 that have no magnetic order, and made weak magnets' moments several times too large. Its competing phases and elements may have used any of our builds. Put on one zero, their energies agreed within 0.13 meV per atom in nine of ten, but about one magnetic run in fifty ended in another state."}, "notes": ["The moments are spins alone, and a site's is that within a sphere whose radius is about 0.4 of its atom's shortest bond.", "A label such as Y2 counts that element's sites, in the structure's order.", "The polarisation is averaged over about 0.1 eV."], "caution": "Some of these results are doubtful; see the notes after them.", "values": {"magnetic_order": "ferromagnetic", "kind_of_order_is_decided_in_this_method": false, "net_moment_μB_per_formula_unit": 0.68, "magnetisation_T": 0.038, "site_moments_μB": {"Y2": 0.05, "In": 0.04}, "spin_polarisation_at_fermi_level_percent": 2, "list_of_orders": [{"order": "parallel spins", "energy_meV_per_magnetic_atom": 0}, {"order": "no moments", "energy_meV_per_magnetic_atom": 6.9}]}, "structure": {"cell": {"a": 7.845, "c": 13.588}, "sites": [["Y", "4c", 0, 0, 0], ["Y", "16l", 0.1592, 0.6592, 0.1401], ["Pd", "8h", 0.3668, 0.8668, 0], ["In", "4a", 0, 0, 0.25]], "relaxed_in": "r²SCAN", "starting_structure": "a calculated one from the Alexandria database"}, "ground_state": {"method": "r²SCAN", "program": "dft", "energy_above_hull_meV_per_atom": 16}, "notes_on_the_results": {"notes": ["By their coarse meshes of k-points, the list's energies can be several meV off.", "The magnetic order is undecided, since a rougher run with opposed spins, which are slight within the atomic spheres, ended near or below parallel spins and wasn't followed up. The values are for the lowest of the other states. DFT often gives a metal weak moments that the real one lacks, so this one's may not be real.", "No state is clearly lower than this one, of those found from eight collinear starts. The list's distances and energies, per magnetic atom, are from rougher runs with fewer k-points, on the structure relaxed from parallel spins. With the two compared states relaxed and with the full k-points, the best other state lies 6.6 meV per magnetic atom higher. Most of the moment lies outside the spheres of the atoms that count as magnetic, so these energies aren't couplings between those atoms' spins. One rougher run, whose opposed spins are slight within the atomic spheres, ended 3.8 meV per magnetic atom above parallel spins, and isn't counted among the other states. So parallel spins may lead by less or not at all. The atoms that count as magnetic here are 4/5 of the Y."]}}